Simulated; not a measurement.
{"formula": "Ba2Cu3O4Cl2", "space_group": "I4/mmm", "property": "sound speeds, the Debye temperature, and rough estimates of the thermal conductivity", "method": {"name": "Christoffel's equation for sound, starting from the crystal as relaxed in vdW-DF3-opt2", "program": "VASP 6.6.1", "run_in": "vdW-DF3-opt2", "by_quantity": ["Debye temperature, longitudinal speed of sound, transverse speed of sound: vdW-DF3-opt2, from the elastic constants"], "in_general": "The elastic constants, from strained cells in the ground state's own method, give the speeds and the Debye temperature. Cahill's model gives the conductivity of a glass, and Slack's formula a rough one for the crystal, with no scattering calculated and the anharmonicity guessed from Poisson's ratio. In our test on 51 measured crystals, with r²SCAN's elastic constants, Slack's was typically off by a factor of 2.6, either way. The ground state's own program gives the stresses. Our own scripts fit the elastic constants to them, and apply the published formulas.", "caveats": ["The ground state's runs didn't search the filling of the open d or f shell, so a state of lower energy, perhaps with a gap, may have been missed."]}, "structure": {"cell": {"a": 5.524, "c": 13.807}, "sites": [["Ba", "4e", 0, 0, 0.36], ["Cu", "2a", 0, 0, 0], ["Cu", "4c", 0, 0.5, 0], ["O", "8h", 0.2449, 0.2449, 0], ["Cl", "4d", 0, 0.5, 0.25]], "relaxed_in": "vdW-DF3-opt2", "starting_structure": "a measured one from the Crystallography Open Database"}, "values": {"longitudinal_sound_speed_of_a_polycrystal_in_km/s": 4.21, "shear_sound_speed_of_a_polycrystal_in_km/s": 2.19, "Debye_mean_of_the_sound_speeds_in_km/s": 2.28, "highest_sound_speed_in_any_direction_in_km/s": 5.91, "lowest_sound_speed_in_any_direction_in_km/s": 1.72, "acoustic_impedance_of_a_polycrystal_in_MRayl": 19.9, "Debye_temperature_from_the_elastic_constants_in_K": 254, "least_lattice_thermal_conductivity_at_300_K_by_Cahill's_model_in_W/(m_K)": 0.63, "lattice_thermal_conductivity_at_300_K_by_Slack's_formula_in_W/(m_K)": null}, "notes_on_the_results": {"notes": ["Sound, from the elastic constants by VASP's vdW-DF3-opt2: in a polycrystal 4.21 km/s lengthwise and 2.19 in shear, from a bulk modulus of 53.9 GPa, a shear modulus of 22.6 GPa and a density of 4.73 g/cm³. Its acoustic impedance is 19.9 MRayl.", "The three waves' speeds in km/s are 5.91, 2.40 and 1.72 along a; 2.77, 1.72 and 1.72 along c. Over all directions they range from 1.72 to 5.91.", "Debye temperature: 254 K, from a mean speed of 2.28 km/s, which is over the single crystal's directions and weights the slowest waves most.", "Cahill's model gives 0.63 W/(m K) at 300 K for the conductivity that its lattice would have as a glass, which is roughly the least that it could have.", "In vdW-DF3-opt2 it is a metal, whose electrons carry and scatter heat, so Slack's estimate is left out."]}, "run_times": {"this_calculation": ["The learned potential PET-OMat, finite-difference Hessian to precondition DFT's relaxation, 5 runs (11 atoms): 11 to 14 s each on 4 vCPUs (AMD EPYC), summing to 62 s.", "VASP, vdW-DF3-opt2 relaxation in a fixed cell for the elastic constants, 5 runs (11 atoms, 11×11×11 k-mesh, spin-polarised): from 11 min (2 steps) to 2.0 h (3 steps) on 16 vCPUs, summing to 4.9 h.", "Together these used 79 vCPU-hours."]}}